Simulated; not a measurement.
{"formula": "CoNSe", "space_group": "C2/m", "property": "plasma frequency and Fermi velocity", "method": {"name": "r²SCAN+rVV10", "program": "The DFT code and BoltzTraP2 26.3.1", "known_error": "In our tests on 28 metals, its plasma frequencies missed the measured ones by 13% in the median and were mostly too high, most of all in the magnets Fe and FeSn, at 1.7 and 2.6 times the measured."}, "notes": ["BoltzTraP2 interpolated the bands from 361 irreducible k-points. The sums over the Fermi surface are at 300 K, without spin–orbit coupling. The plasma frequency is Drude's, unscreened. All electrons are taken to have one mean free path λ, which isn't calculated. Correlations that make electrons heavier are left out.", "These are the figures of the magnetic order that is given, and can change much with that order.", "The remaining notes are on the crystal's structure and ground state.", "r²SCAN+rVV10 can give a metal moments that are too large, or that the real one lacks, and can choose the wrong order.", "r²SCAN puts the magnetic metals Cr, Fe and Co too low in energy beside many of their compounds, so this crystal's energy above the hull may be too high."], "caution": "Some of these results are doubtful; see the notes after them.", "values": {"plasma_frequency_eV": 1.1, "rms_fermi_velocity_1e5_m_per_s": 1.38, "resistivity_times_mean_free_path_1e-16_ohm_m2": 62.1, "lowest_plasma_frequency_eV": 0.1, "highest_plasma_frequency_eV": 1.7, "resistivity_times_mean_free_path_along_best_axis_1e-16_ohm_m2": 28.3, "resistivity_times_mean_free_path_along_worst_axis_1e-16_ohm_m2": null}, "structure": {"cell": {"a": 5.39, "b": 5.195, "c": 8.687, "beta": 104.33}, "sites": [["Co", "4g", 0, 0.257, 0], ["N", "4i", 0.0994, 0, 0.5353], ["Se", "4i", 0.3053, 0, 0.1705]], "relaxed_in": "r²SCAN+rVV10", "starting_structure": "a calculated one from the Alexandria database"}, "ground_state": {"method": "r²SCAN+rVV10", "program": "dft", "energy_above_hull_meV_per_atom": 97, "magnetic_order": "antiferromagnetic"}, "notes_on_the_results": {"notes": ["The plasma frequency is 1.70 eV along a, 0.86 along b and 0.10 normal to the ab plane, with a root mean square of 1.10. On their own k-mesh, these sums have 0.48 states per eV and atom at the Fermi level.", "The resistivity times λ is 28.3 × 10⁻¹⁶ Ω m² along a, 78.9 along b and 3600 normal to the ab plane, with a harmonic mean of 62.1. A product of over 999 isn't given as a value, since it is only rough, and the k-mesh's noise can make it far too low.", "A plasma frequency under 0.2 eV may be mostly the k-mesh's noise.", "The remaining notes are on the crystal's structure and ground state.", "A non-collinear magnetic order, of which none was calculated, is likely to be lower.", "In its magnetic order, a distortion shifts atoms by up to 0.01 Å, which is averaged out in the structure that is given."]}, "run_times": {"this_property": ["r²SCAN+rVV10 single point with band energies, 5 runs (24 atoms, 240 k-points, spin-polarised): from 77 s (bands at 56 k-points) to 2.6 min (bands at 320 k-points) on 16 vCPUs (AMD EPYC), summing to 10 min.", "BoltzTraP2, band interpolation and Boltzmann transport, 3 runs (24 atoms, 14 bands): from 3 s (56 irreducible k-points) to 3 s (361 irreducible k-points) on 4 vCPUs (AMD EPYC), summing to 9 s.", "Together these used 2.8 vCPU-hours."]}}